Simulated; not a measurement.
{"formula": "Bi3InMo2O12", "space_group": "C2/c", "property": "relaxed structure and formation energy", "method": {"name": "r²SCAN", "program": "dft", "known_error": "On oxides and halides in our tests, it missed measured formation enthalpies by 0.07 eV per atom and volumes by 1% on average. Its competing phases and elements may have used any of our builds. Put on one zero, their energies agreed within 0.13 meV per atom in nine of ten, but about one magnetic run in fifty ended in another state."}, "notes": ["A learned potential took the relaxation's first steps, and DFT finished it. No distortion of lower symmetry was looked for, except any that an order of spins or orbitals brings, so the crystal may be unstable against one.", "The values with spin–orbit coupling rest on a further run, with no atom moved. All the others leave it out. In our tests on four compounds of Pb, formation energies lay 0.12 eV per atom below measured enthalpies on average without the coupling, and 0.03 below with it.", "The hull is built from a list of measured and predicted phases of these elements, in the same method. Most of those were relaxed by a learned potential and then loosely by DFT, which in a few left the potential's cell as it was.", "In our tests the cohesive energies of 22 transition metals missed by 0.4 eV per atom on average, and a compound carries its elements' errors in proportion.", "Without spin–orbit coupling, which lowers free atoms of Tl, Pb, Bi and Po, the cohesive energy is too high.", "A label such as Bi1 counts that element's sites, in the structure's order.", "Our list of phases has no other structure of this formula, so none was compared.", "With spin–orbit coupling a gap in r²SCAN is usually too narrow, so it needn't be nearer the real one than the gap without."], "caution": "Some of these results are doubtful; see the notes after them.", "structure": {"cell": {"a": 17.058, "b": 11.62, "c": 5.37, "beta": 104.87}, "sites": [["Bi", "4e", 0, 0.1601, 0.25], ["Bi", "8f", 0.1563, 0.3822, 0.4352], ["In", "4e", 0, 0.5937, 0.25], ["Mo", "8f", 0.1683, 0.1276, 0.9274], ["O", "8f", 0.0516, 0.2921, 0.5255], ["O", "8f", 0.0854, 0.477, 0.0869], ["O", "8f", 0.0957, 0.0428, 0.7197], ["O", "8f", 0.1159, 0.2146, 0.118], ["O", "8f", 0.2163, 0.2126, 0.7381], ["O", "8f", 0.2466, 0.045, 0.1326]], "relaxed_in": "r²SCAN", "before_relaxation": {"source": "a guess, made by putting other elements into another crystal's structure, and relaxing or resizing it with learned potentials", "space_group": "C2/c", "cell": {"a": 17.004, "b": 11.669, "c": 5.367, "beta": 105.06}, "sites": [["Bi", "4e", 0, 0.1598, 0.25], ["Bi", "8f", 0.1565, 0.3819, 0.435], ["In", "4e", 0, 0.5931, 0.25], ["Mo", "8f", 0.1686, 0.1282, 0.9289], ["O", "8f", 0.0516, 0.2924, 0.5253], ["O", "8f", 0.0857, 0.4778, 0.087], ["O", "8f", 0.0954, 0.0434, 0.7223], ["O", "8f", 0.1165, 0.2145, 0.1206], ["O", "8f", 0.217, 0.2119, 0.7389], ["O", "8f", 0.2471, 0.0455, 0.1346]]}}, "values": {"formation_energy_eV_per_atom": -1.822, "energy_above_hull_meV_per_atom": 0, "cohesive_energy_eV_per_atom": 4.86, "band_gap_eV": 3.18, "gap_is_direct": false, "least_direct_gap_eV": 3.22, "density_g_per_cm3": 7.27, "volume_Å3_per_atom": 14.29, "magnetic_order": "none", "formation_energy_with_spin_orbit_eV_per_atom": -1.738, "band_gap_with_spin_orbit_eV": 3.03, "least_direct_gap_with_spin_orbit_eV": 3.06, "dimensions_of_bonding": 3, "is_polar": false, "nearest_neighbours_Å": {"Mo–O": 1.74, "In–O": 2.13, "Bi–O": 2.16}, "neighbours": {"Bi1": "8 O (4 at 2.16 to 2.35 and 4 at 2.90 to 2.96 Å)", "Bi2": "8 O at 2.23 to 2.80 Å", "In": "6 O (2 at 2.13, 2 at 2.17 and 2 at 2.32 Å)", "Mo": "4 O at 1.74 to 1.83 Å [MoO₄ tetrahedron, angles 106 to 113°]", "O1": "1 In at 2.13 Å and 2 Bi at 2.16 and 2.23 Å", "O2": "2 In at 2.17 and 2.32 Å and 2 Bi at 2.24 and 2.30 Å", "O3 and O5": "1 Mo at 1.74 to 1.76 Å and 2 Bi at 2.59 to 2.96 Å", "O4 and O6": "1 Mo at 1.78 to 1.83 Å and 2 Bi at 2.35 to 2.62 Å"}, "shortest_distances_of_other_pairs_Å": {"In–In": 3.46, "Bi–In": 3.51, "Bi–Bi": 3.66, "Bi–Mo": 3.73, "Mo–Mo": 3.92}, "lowest_mixture_of_other_formulas": [{"formula": "Bi2MoO6", "space_group": "Pca2_1", "share_of_atoms": 0.75, "formation_energy_eV_per_atom": -1.745, "structure_is_from": "the Materials Project"}, {"formula": "In2Mo3O12", "space_group": "P2_1/c", "share_of_atoms": 0.157, "formation_energy_eV_per_atom": -2.044, "structure_is_from": "the Materials Project"}, {"formula": "In2O3", "space_group": "Ia-3", "share_of_atoms": 0.093, "formation_energy_eV_per_atom": -1.851, "structure_is_from": "the Materials Project"}], "energy_above_that_mixture_meV_per_atom": -20}, "notes_on_the_results": {"notes": ["Through its 8 O, Bi1 shares edges with 4 Bi, and corners with 2 In and 6 Mo. Through its 8 O, Bi2 shares edges with 4 Bi and 2 In, and corners with 1 In and 5 Mo. Through its 6 O, In shares edges with 4 Bi and 2 In, and corners with 4 Bi. Through its 4 O, Mo shares corners with 8 Bi.", "The formation energy is relative to rhombohedral Bi, tetragonal In, bcc Mo and O₂ molecules.", "The relaxed crystal is itself among the listed phases, one built by analogy with a form of Bi₃FeMo₂O₁₂.", "No moments survive from a start with parallel spins.", "The band gap is indirect, from a point near k = (1.17, 0, −0.43) to a point near k = (0.5, 0, −0.45). At their nearest, the two edges' k-points lie 0.17 Å⁻¹ apart. The least direct gap lies at a point near k = (0.5, 0, −0.48). Here k is in the reciprocal axes of the conventional cell.", "Its band edges weren't searched for again with spin–orbit coupling, so its gap with that may be too wide.", "Without spin–orbit coupling, a wide gap in r²SCAN of an oxide of Bi is typically within about 10% of the measured edge of absorption."]}, "run_times": {"relaxation_and_ground_state": ["The learned potential PET-MAD, first guess at the structure, which DFT may not use (36 atoms): 14 s on 4 vCPUs (AMD EPYC).", "r²SCAN single point (36 atoms, 24 k-points, spin-polarised): 13 s on 16 vCPUs (AMD EPYC).", "r²SCAN single point (36 atoms, 12 k-points): 16 s on 4 vCPUs (AMD EPYC).", "r²SCAN relaxation, 2 runs (36 atoms): 23 s (105 k-points, 2 steps) and 24 s (24 k-points, 9 steps) on 16 vCPUs (AMD EPYC).", "r²SCAN single point with band energies, 3 runs (36 atoms, 24 k-points): from 20 s (bands at 15 k-points) to 27 s (bands at 41 k-points) on 16 vCPUs (AMD EPYC), summing to 73 s.", "r²SCAN+SOC single point with band energies (36 atoms, 12 k-points, bands at 14 k-points): 30 s on 16 vCPUs (AMD EPYC).", "Together these used 45 vCPU-minutes."]}}